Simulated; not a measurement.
{"formula": "CaRhGeSi2", "space_group": "I4mm", "property": "plasma frequency and Fermi velocity", "method": {"name": "r²SCAN", "program": "The DFT code and BoltzTraP2 26.3.1", "known_error": "In our tests on 28 metals, its plasma frequencies missed the measured ones by 13% in the median and were mostly too high, most of all in the magnets Fe and FeSn, at 1.7 and 2.6 times the measured."}, "notes": ["BoltzTraP2 interpolated the bands from 210 irreducible k-points. The sums over the Fermi surface are at 300 K, without spin–orbit coupling. The plasma frequency is Drude's, unscreened. All electrons are taken to have one mean free path λ, which isn't calculated. Correlations that make electrons heavier are left out."], "structure": {"cell": {"a": 4.183, "c": 10.165}, "sites": [["Ca", "2a", 0, 0, 0], ["Rh", "2a", 0, 0, 0.346], ["Ge", "2a", 0, 0, 0.587], ["Si", "4b", 0, 0.5, 0.2416]], "relaxed_in": "r²SCAN", "starting_structure": "a calculated one from the Open Quantum Materials Database"}, "values": {"plasma_frequency_eV": 4.28, "rms_fermi_velocity_1e5_m_per_s": 5.78, "resistivity_times_mean_free_path_1e-16_ohm_m2": 16.6, "lowest_plasma_frequency_eV": 4.17, "highest_plasma_frequency_eV": 4.48, "resistivity_times_mean_free_path_along_best_axis_1e-16_ohm_m2": 16.0, "resistivity_times_mean_free_path_along_worst_axis_1e-16_ohm_m2": 17.0}, "ground_state": {"method": "r²SCAN", "program": "dft", "energy_above_hull_meV_per_atom": 73, "magnetic_order": "none"}, "notes_on_the_results": {"notes": ["The plasma frequency is 4.17 eV in the ab plane and 4.48 along c, with a root mean square of 4.28. On their own k-mesh, these sums have 0.37 states per eV and atom at the Fermi level.", "The resistivity times λ is 17.0 × 10⁻¹⁶ Ω m² in the ab plane and 16.0 along c, with a harmonic mean of 16.6."]}, "run_times": {"this_property": ["r²SCAN single point with band energies, 3 runs (5 atoms, 512 k-points): from 10 s (bands at 89 k-points) to 22 s (bands at 320 k-points) on 4 vCPUs (AMD EPYC), summing to 51 s.", "BoltzTraP2, band interpolation and Boltzmann transport, 2 runs (5 atoms, 4 bands): 7 s (210 irreducible k-points) and 8 s (89 irreducible k-points) on 4 vCPUs (AMD EPYC).", "Together these used 4.4 vCPU-minutes."]}}